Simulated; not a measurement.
{"series": "Added Cl atoms in amorphous In–Ga–Zn oxides with In:Ga = 2:1", "what_changes": "Zn's share of the cations, and the rate of cooling where the members' names differ in it", "about": "These values are gathered from the members' own records, and the series may have further members that aren't given here. A pair of members is compared in the methods that have both. The methods disagree on it if two put it in opposite orders, each by more than any stated margin, and it's otherwise too close to tell if one is within that margin. Signs are counted likewise. A percentage is null where the mean size is within the margin. Agreement between methods doesn't show that they're right.", "quantities": [{"quantity": "the mean over sites of the barrier of the lowest hop found at charge −1 (Cl moves to another place), in eV", "methods_and_checks": ["Plane-wave PAW DFT in our DFT code, in periodic amorphous cells of about 72 metal atoms that a learned potential quenched and r²SCAN relaxed. r²SCAN found the structures, and the hybrids are single points there. DD-PBE0 has 1/ε∞ of exact exchange, and HISS is a double range-separated hybrid. Each site is an O that was chosen at random, apart from its cell's others. \"HSE06, relaxed\" is no single point, but has each structure converged again in HSE06. At each charge DFT relaxed starting structures about the site. Where a first round of those gave a form of the wanted sort, with an even number of electrons, a learned potential proposed more. The lowest form of that sort was taken, which needn't be the lowest in the cell. Where hops were searched, it then settled, step by step, into any lower minimum that it reaches with its charge kept, either over less than 0.2 eV or, if that minimum is no hop away, by a way no higher than its lowest hop. The film wasn't annealed about it. Only the ion Cl⁻ was searched, between the film's atoms or in the place of an O that it pushes out. The first starts lay within about 3.5 Å of the chosen O, and were followed wherever they relaxed to. A hop moves the defect by over 1.5 Å, or changes which anions are bonded to each other. It keeps its charge all the way, and in r²SCAN has a barrier back of at least 0.15 eV. Ways on which the charge leaves for a band weren't aimed at, and don't count. A move of under 2.5 Å counts only if the ion both loses a metal and gains one. Changing places with an O was hardly searched. A hop may only cross the void that it's in, and leaving that can take several times as much, so the lowest doesn't show how mobile it is. A hop's barrier is r²SCAN's highest saddle over the start, with no zero-point energy or correction for images. Where it has several, those within 0.1 eV of that one were tested too, and some lower ones, as where its prefactor is large. Its rate adds the waiting time over any of them that lengthens the wait by a quarter or more in some method. An untested one may still be the slowest. A rate is along that one way, and counts no time in any minimum but the start. A hop's end may fall further. A single hop may be undone, so these aren't the activation energies of diffusion. A hop is a site's lowest of its sort in r²SCAN, even where the defect would sooner ionise. A site has no value where none of that sort was converged, and may have none where its search suggests a lower one, so those that have one needn't be typical. Nor has it one in a method in which the hop is shallow, with a filled level at its start or a counted saddle over the conduction edge or within 0.3 eV of it. Of a site's hops that end with the same sort of bonds among anions, only the lowest counts, and none does where a lower way was left unjoined. Two sites that lead to one form and hop count once. The methods share their sites, so they can agree on a difference that is only the sites' scatter. At 14 sites of seven such defects in two compositions, r²SCAN's search was repeated with about twice the starts and paths. Two, of F and Cl in an O's place, found lower starts and hadn't ended. Of the others' 14 lowest barriers, eight stayed within 0.05 eV, and six fell, by 3 to 23%, so a lower hop is often missed. Converged again in cells four times as large, in r²SCAN at the lower cutoff, 13 barriers moved by 0.06 eV (root mean square; 4% of their mean), and one of them by about 20%. Another, which moves 26 atoms, didn't converge there. At the same structures, 94 r²SCAN barriers, none of them O₂'s, differed in VASP by 0.05 eV (root mean square; 4% of their mean), and the oxide ion's by 9%. Against the RPA at the same structures, 131 barriers of F, Cl, N₂ and the oxide ion differed by 8% in r²SCAN, 4% in HSE06, 5% in DD-PBE0 and 14% in HISS (root mean squares, over their mean of 1.3 eV). These defects' prefactors weren't tested, and nor was the harmonic approximation. We know of no measured barrier or rate that is surely this defect's, so these values are unchecked."], "members": [{"member": "In:Ga:Zn = 2:1:0, cooled at 10 K/ps", "note": "Over 6 of 8 sites, with a standard error of about 0.16. Those that have it needn't be typical.", "r²SCAN": 1.33, "HSE06": 1.28, "DD-PBE0": 1.28, "HISS": 1.27, "HSE06, relaxed": 1.28}, {"member": "In:Ga:Zn = 2:1:1, cooled at 10 K/ps", "note": "Over 6 of 8 sites, with a standard error of about 0.21. Those that have it needn't be typical.", "r²SCAN": 1.59, "HSE06": 1.64, "DD-PBE0": 1.65, "HISS": 1.73, "HSE06, relaxed": 1.64}, {"member": "In:Ga:Zn = 4:2:3, cooled at 10 K/ps", "note": "Over 5 of 6 sites, with a standard error of about 0.14.", "r²SCAN": 1.12, "HSE06": 1.16, "DD-PBE0": 1.17, "HISS": 1.23, "HSE06, relaxed": 1.17}, {"member": "In:Ga:Zn = 2:1:2, cooled at 10 K/ps", "note": "Over 6 of 7 sites, with a standard error of about 0.16.", "r²SCAN": 1.32, "HSE06": 1.33, "DD-PBE0": 1.34, "HISS": 1.42, "HSE06, relaxed": 1.34}], "agreement": {"margin": 0.3, "all methods": {"on_each_member's_sign": {"agree": 4, "disagree": 0}, "on_each_pair's_order": {"agree": 1, "disagree": 0, "too_close_to_tell": 5}}, "HSE06 against r²SCAN": {"on_each_member's_sign": {"agree": 4, "disagree": 0}, "on_each_pair's_order": {"agree": 1, "disagree": 0, "too_close_to_tell": 5}, "mean_difference": 0.0125, "mean_absolute_difference_as_percent_of_the_mean_size": 2.8, "mean_absolute_difference_in_changes_between_members_as_percent_of_their_mean_size": null}, "DD-PBE0 against r²SCAN": {"on_each_member's_sign": {"agree": 4, "disagree": 0}, "on_each_pair's_order": {"agree": 1, "disagree": 0, "too_close_to_tell": 5}, "mean_difference": 0.02, "mean_absolute_difference_as_percent_of_the_mean_size": 3.4, "mean_absolute_difference_in_changes_between_members_as_percent_of_their_mean_size": null}, "HISS against r²SCAN": {"on_each_member's_sign": {"agree": 4, "disagree": 0}, "on_each_pair's_order": {"agree": 1, "disagree": 0, "too_close_to_tell": 5}, "mean_difference": 0.0725, "mean_absolute_difference_as_percent_of_the_mean_size": 7.6, "mean_absolute_difference_in_changes_between_members_as_percent_of_their_mean_size": null}, "HSE06, relaxed against r²SCAN": {"on_each_member's_sign": {"agree": 4, "disagree": 0}, "on_each_pair's_order": {"agree": 1, "disagree": 0, "too_close_to_tell": 5}, "mean_difference": 0.0175, "mean_absolute_difference_as_percent_of_the_mean_size": 3.2, "mean_absolute_difference_in_changes_between_members_as_percent_of_their_mean_size": null}}}, {"quantity": "the mean over sites of log10 of the rate per second of the lowest hop found at charge −1 (Cl moves to another place), at 400 °C", "methods_and_checks": ["Plane-wave PAW DFT in our DFT code, in periodic amorphous cells of about 72 metal atoms that a learned potential quenched and r²SCAN relaxed. r²SCAN found the structures, and the hybrids are single points there. DD-PBE0 has 1/ε∞ of exact exchange, and HISS is a double range-separated hybrid. Each site is an O that was chosen at random, apart from its cell's others. \"HSE06, relaxed\" is no single point, but has each structure converged again in HSE06. At each charge DFT relaxed starting structures about the site. Where a first round of those gave a form of the wanted sort, with an even number of electrons, a learned potential proposed more. The lowest form of that sort was taken, which needn't be the lowest in the cell. Where hops were searched, it then settled, step by step, into any lower minimum that it reaches with its charge kept, either over less than 0.2 eV or, if that minimum is no hop away, by a way no higher than its lowest hop. The film wasn't annealed about it. Only the ion Cl⁻ was searched, between the film's atoms or in the place of an O that it pushes out. The first starts lay within about 3.5 Å of the chosen O, and were followed wherever they relaxed to. A hop moves the defect by over 1.5 Å, or changes which anions are bonded to each other. It keeps its charge all the way, and in r²SCAN has a barrier back of at least 0.15 eV. Ways on which the charge leaves for a band weren't aimed at, and don't count. A move of under 2.5 Å counts only if the ion both loses a metal and gains one. Changing places with an O was hardly searched. A hop may only cross the void that it's in, and leaving that can take several times as much, so the lowest doesn't show how mobile it is. A hop's barrier is r²SCAN's highest saddle over the start, with no zero-point energy or correction for images. Where it has several, those within 0.1 eV of that one were tested too, and some lower ones, as where its prefactor is large. Its rate adds the waiting time over any of them that lengthens the wait by a quarter or more in some method. An untested one may still be the slowest. A rate is along that one way, and counts no time in any minimum but the start. A hop's end may fall further. A single hop may be undone, so these aren't the activation energies of diffusion. A hop is a site's lowest of its sort in r²SCAN, even where the defect would sooner ionise. A site has no value where none of that sort was converged, and may have none where its search suggests a lower one, so those that have one needn't be typical. Nor has it one in a method in which the hop is shallow, with a filled level at its start or a counted saddle over the conduction edge or within 0.3 eV of it. Of a site's hops that end with the same sort of bonds among anions, only the lowest counts, and none does where a lower way was left unjoined. Rates are from harmonic transition-state theory with quantum modes and no thermal expansion, times Skodje and Truhlar's tunnelling factor for a parabolic barrier. A prefactor is one saddle's rate divided by exp(−barrier/kT), so it includes the zero-point energy, which the barrier leaves out. Every method's rate has r²SCAN's prefactor, in which any other mode within 15 cm⁻¹ of zero counts as 15. Two sites that lead to one form and hop count once. The methods share their sites, so they can agree on a difference that is only the sites' scatter. At 14 sites of seven such defects in two compositions, r²SCAN's search was repeated with about twice the starts and paths. Two, of F and Cl in an O's place, found lower starts and hadn't ended. Of the others' 14 lowest barriers, eight stayed within 0.05 eV, and six fell, by 3 to 23%, so a lower hop is often missed. Converged again in cells four times as large, in r²SCAN at the lower cutoff, 13 barriers moved by 0.06 eV (root mean square; 4% of their mean), and one of them by about 20%. Another, which moves 26 atoms, didn't converge there. At the same structures, 94 r²SCAN barriers, none of them O₂'s, differed in VASP by 0.05 eV (root mean square; 4% of their mean), and the oxide ion's by 9%. Against the RPA at the same structures, 131 barriers of F, Cl, N₂ and the oxide ion differed by 8% in r²SCAN, 4% in HSE06, 5% in DD-PBE0 and 14% in HISS (root mean squares, over their mean of 1.3 eV). These defects' prefactors weren't tested, and nor was the harmonic approximation. We know of no measured barrier or rate that is surely this defect's, so these values are unchecked."], "members": [{"member": "In:Ga:Zn = 2:1:0, cooled at 10 K/ps", "note": "Over 6 of 8 sites, with a standard error of about 1.15. Those that have it needn't be typical.", "r²SCAN": 2.7, "HSE06": 3.1, "DD-PBE0": 3.1, "HISS": 3.1, "HSE06, relaxed": 3.1}, {"member": "In:Ga:Zn = 2:1:1, cooled at 10 K/ps", "note": "Over 6 of 8 sites, with a standard error of about 1.61. Those that have it needn't be typical.", "r²SCAN": 1.6, "HSE06": 1.2, "DD-PBE0": 1.1, "HISS": 0.4, "HSE06, relaxed": 1.2}, {"member": "In:Ga:Zn = 4:2:3, cooled at 10 K/ps", "note": "Over 5 of 6 sites, with a standard error of about 1.14.", "r²SCAN": 4.4, "HSE06": 4.0, "DD-PBE0": 4.0, "HISS": 3.5, "HSE06, relaxed": 4.0}, {"member": "In:Ga:Zn = 2:1:2, cooled at 10 K/ps", "note": "Over 6 of 7 sites, with a standard error of about 1.37.", "r²SCAN": 3.1, "HSE06": 3.0, "DD-PBE0": 3.0, "HISS": 2.3, "HSE06, relaxed": 3.0}], "agreement": {"margin": 2.27, "all methods": {"on_each_member's_sign": {"agree": 3, "disagree": 0, "too_close_to_tell": 1}, "on_each_pair's_order": {"agree": 1, "disagree": 0, "too_close_to_tell": 5}}, "HSE06 against r²SCAN": {"on_each_member's_sign": {"agree": 3, "disagree": 0, "too_close_to_tell": 1}, "on_each_pair's_order": {"agree": 1, "disagree": 0, "too_close_to_tell": 5}, "mean_difference": -0.125, "mean_absolute_difference_as_percent_of_the_mean_size": 11.0, "mean_absolute_difference_in_changes_between_members_as_percent_of_their_mean_size": null}, "DD-PBE0 against r²SCAN": {"on_each_member's_sign": {"agree": 3, "disagree": 0, "too_close_to_tell": 1}, "on_each_pair's_order": {"agree": 1, "disagree": 0, "too_close_to_tell": 5}, "mean_difference": -0.15, "mean_absolute_difference_as_percent_of_the_mean_size": 11.9, "mean_absolute_difference_in_changes_between_members_as_percent_of_their_mean_size": null}, "HISS against r²SCAN": {"on_each_member's_sign": {"agree": 3, "disagree": 0, "too_close_to_tell": 1}, "on_each_pair's_order": {"agree": 1, "disagree": 0, "too_close_to_tell": 5}, "mean_difference": -0.625, "mean_absolute_difference_as_percent_of_the_mean_size": 28.0, "mean_absolute_difference_in_changes_between_members_as_percent_of_their_mean_size": null}, "HSE06, relaxed against r²SCAN": {"on_each_member's_sign": {"agree": 3, "disagree": 0, "too_close_to_tell": 1}, "on_each_pair's_order": {"agree": 1, "disagree": 0, "too_close_to_tell": 5}, "mean_difference": -0.125, "mean_absolute_difference_as_percent_of_the_mean_size": 11.0, "mean_absolute_difference_in_changes_between_members_as_percent_of_their_mean_size": null}}}, {"quantity": "the mean over sites of the formation energy at charge −1, in eV", "methods_and_checks": ["Plane-wave PAW DFT in our DFT code, in periodic amorphous cells of about 72 metal atoms that a learned potential quenched and r²SCAN relaxed. r²SCAN found the structures, and the hybrids are single points there. DD-PBE0 has 1/ε∞ of exact exchange, and HISS is a double range-separated hybrid. Each site is an O that was chosen at random, apart from its cell's others. \"HSE06, relaxed\" is no single point, but has each structure converged again in HSE06. At each charge DFT relaxed starting structures about the site. Where a first round of those gave a form of the wanted sort, with an even number of electrons, a learned potential proposed more. The lowest form of that sort was taken, which needn't be the lowest in the cell. Where hops were searched, it then settled, step by step, into any lower minimum that it reaches with its charge kept, either over less than 0.2 eV or, if that minimum is no hop away, by a way no higher than its lowest hop. The film wasn't annealed about it. Only the ion Cl⁻ was searched, between the film's atoms or in the place of an O that it pushes out. The first starts lay within about 3.5 Å of the chosen O, and were followed wherever they relaxed to. A formation energy has the Fermi level at the same method's conduction edge, counts Cl from ½Cl₂ at rest, and has Kumagai and Oba's correction for a charge's images. A site that has no such form, as one that traps nothing, has no value. Two sites that lead to one form count once. The methods share their sites, so they can agree on a difference that is only the sites' scatter. At 30 sites of ten such defects in three compositions, r²SCAN's search was repeated with up to twice the starts and other random shakes. Of their 55 forms, 51 kept their energy within 0.05 eV. The other four differed by 0.3 to 0.5 eV (20 to 35% of r²SCAN's mean gap), two each way, so a search can miss a lower form. In cells four times as large, relaxed again in r²SCAN at the lower cutoff and with no new search, 55 formation energies moved by 0.13 eV, and 39 levels by 0.12 (root mean squares; both about 9% of that gap). Those of charged added O, of two holes and of two trapped electrons moved by up to 0.5. At the same structures, 16 r²SCAN levels differed in VASP by 0.04 eV, and 47 formation energies by 0.08 (root mean squares; 3 and 6% of that gap). No energy or level of this defect in an amorphous film was compared with a measurement, so those and their trends with composition are unchecked. In crystals, the enthalpies of making ZnCl₂, GaCl₃ and InCl₃ from their metals' oxides and Cl₂, with O₂ given off, were compared with measured ones, at 298 K and with r²SCAN's harmonic modes. HSE06's were 0.06 eV off for each Cl (a root mean square; 25% of these small enthalpies), within our bar of 0.2 eV, r²SCAN's 28%, DD-PBE0's 24% and HISS's 9%. HSE06's changes between metals were off by 12% of the measured changes, within our bar of 50%. None has dispersion, which would lower these open crystals, so errors may cancel there. HSE06's gap of amorphous InGaZnO₄ is 21% under measured ones, and DD-PBE0's and HISS's are 8 to 9% over."], "members": [{"member": "In:Ga:Zn = 2:1:0, cooled at 10 K/ps", "note": "Over 8 of 8 sites, with a standard error of about 0.12. Hops were searched at 8 sites, which lets a form settle lower.", "r²SCAN": -0.43, "HSE06": -0.32, "DD-PBE0": -0.7, "HISS": -1.01, "HSE06, relaxed": -0.34}, {"member": "In:Ga:Zn = 2:1:1, cooled at 10 K/ps", "note": "Over 8 of 8 sites, with a standard error of about 0.18. Hops were searched at 8 sites, which lets a form settle lower.", "r²SCAN": -1.03, "HSE06": -0.87, "DD-PBE0": -1.28, "HISS": -1.45, "HSE06, relaxed": -0.91}, {"member": "In:Ga:Zn = 4:2:3, cooled at 10 K/ps", "note": "Over 6 of 6 sites, with a standard error of about 0.21. Hops were searched at 6 sites, which lets a form settle lower.", "r²SCAN": -0.8, "HSE06": -0.7, "DD-PBE0": -1.11, "HISS": -1.31, "HSE06, relaxed": -0.73}, {"member": "In:Ga:Zn = 2:1:2, cooled at 10 K/ps", "note": "Over 7 of 7 sites, with a standard error of about 0.20. Hops were searched at 6 sites, which lets a form settle lower.", "r²SCAN": -0.83, "HSE06": -0.71, "DD-PBE0": -1.11, "HISS": -1.31, "HSE06, relaxed": -0.75}], "agreement": {"margin": 0.3, "all methods": {"on_each_member's_sign": {"agree": 4, "disagree": 0}, "on_each_pair's_order": {"agree": 1, "disagree": 0, "too_close_to_tell": 5}}, "HSE06 against r²SCAN": {"on_each_member's_sign": {"agree": 4, "disagree": 0}, "on_each_pair's_order": {"agree": 3, "disagree": 0, "too_close_to_tell": 3}, "mean_difference": 0.123, "mean_absolute_difference_as_percent_of_the_mean_size": 15.9, "mean_absolute_difference_in_changes_between_members_as_percent_of_their_mean_size": 10.4}, "DD-PBE0 against r²SCAN": {"on_each_member's_sign": {"agree": 4, "disagree": 0}, "on_each_pair's_order": {"agree": 3, "disagree": 0, "too_close_to_tell": 3}, "mean_difference": -0.278, "mean_absolute_difference_as_percent_of_the_mean_size": 35.9, "mean_absolute_difference_in_changes_between_members_as_percent_of_their_mean_size": 10.4}, "HISS against r²SCAN": {"on_each_member's_sign": {"agree": 4, "disagree": 0}, "on_each_pair's_order": {"agree": 1, "disagree": 0, "too_close_to_tell": 5}, "mean_difference": -0.498, "mean_absolute_difference_as_percent_of_the_mean_size": 64.4, "mean_absolute_difference_in_changes_between_members_as_percent_of_their_mean_size": 27.9}, "HSE06, relaxed against r²SCAN": {"on_each_member's_sign": {"agree": 4, "disagree": 0}, "on_each_pair's_order": {"agree": 3, "disagree": 0, "too_close_to_tell": 3}, "mean_difference": 0.09, "mean_absolute_difference_as_percent_of_the_mean_size": 11.7, "mean_absolute_difference_in_changes_between_members_as_percent_of_their_mean_size": 8.7}}}]}